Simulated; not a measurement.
{"reaction": "AlMe2Cl(C2H4) → AlMe2Cl + C2H4", "what": "Loss of C2H4 from chloro(ethylene)dimethylaluminium as a neutral molecule, in the gas", "ligands": {"Me": "methyl", "C2H4": "ethylene"}, "about": "Each species is calculated as one uncharged molecule in vacuum, in its lowest form found, whatever its form in a real solid, liquid or vapour. Molecules are chosen to fill series, and some have never been made.", "series": ["Loss of L from AlMe2ClL as a neutral molecule, in the gas"], "method": {"program": "The DFT code, in Gaussian basis sets, with all electrons and scalar relativity (X2C).", "structures": "Shapes, conformers and spins were searched with the learned potential OrbMol-v2. The lowest few of each spin were then relaxed in PBE0-D3(BJ), which also gave the harmonic vibrations. That used x2c-TZVPPall on C and H, and the energies' basis on other atoms.", "energies": "Single points on those structures, each with a search for lower electronic states, in x2c-TZVPPall (quadruple zeta from K on) with added diffuse functions, and with no counterpoise correction. Open shells are unrestricted, and so is a singlet where that lowers it. Each species has the spin that is lowest in ωB97M-V, which is the main method. ωB97M(2) is a double hybrid.", "CCSD(T)": "On restricted Hartree–Fock orbitals, in x2c-TZVPPall, plus MP2's change on going to x2c-QZVPPall with added diffuse functions. Hf to Hg instead have cc-pwCVTZ-PP and cc-pwCVQZ-PP, with core potentials. The valence is correlated, with any shells just under it, and the rest is frozen. It isn't extrapolated to a complete basis.", "thermal_terms": "An ideal gas at 1 bar, of rigid rotors with PBE0-D3(BJ)'s unscaled harmonic vibrations. The entropy of modes under about 100 cm⁻¹ is damped by Grimme's formula. Only one conformer counts, so entropies and free energies of floppy molecules are rough. All the methods share these terms, and the spin–orbit shift.", "charges_and_bond_orders": "Intrinsic charges and spin populations come from the DFT code's own form of intrinsic atomic orbitals, and bond orders are Wiberg–Mayer indices in similar orbitals.", "spin_orbit_coupling": "Only degenerate radicals' first-order lowering is counted, from their PBE0 orbitals, or for a free atom from the DFT code's built-in PBE atom."}, "check_against_measurements": "On 25 measured binding enthalpies of neutral ligands (mostly CO on transition metals, and amines and ethers on group 13), ωB97M-V is off by a mean of 13 kJ/mol (12%), and misses the marks that were set beforehand. Its changes between like molecules are 52% off, and 23 of the 27 clear ones have the right sign. The other methods' mean errors are PBE0-D3(BJ) 14% (a miss), r²SCAN-D4 17% (a miss), ωB97M(2) 27% (a miss), CCSD(T) 9.9% on 18. CCSD(T)'s leaves out 2 cases with a free Cu atom or opposed spins, withheld by a rule made after this check showed that such values can be far off.", "check_of_the_search": "Of 139 random reactions that were searched again, with 2.5 times the effort and other random starts, 0 of 263 species and 2 of 32 saddles came out over 4 kJ/mol lower. The largest fall in a barrier was 41 kJ/mol (13%). The reaction enthalpies moved by a mean of 0.1 kJ/mol (0.04%). That leaves out 1 whose repeat hadn't ended.", "products_less_reactants": {"enthalpy_at_298_K_kJ_per_mol": {"ωB97M-V": 38.2, "PBE0-D3(BJ)": 40.9, "r²SCAN-D4": 40.2, "ωB97M(2)": 35.3, "CCSD(T)": 34.0}, "agreement": "The 5 values agree on its sign. They span 7 kJ/mol, or 18% of ωB97M-V's.", "its_parts_kJ_per_mol": {"ωB97M-V electronic energy": 44.7, "spin–orbit shift": 0.0, "PBE0-D3(BJ) zero-point energy": -7.8, "heating to 298 K": 1.4}, "PBE0-D3(BJ)_entropy_at_298_K_J_per_mol_K": 149, "ωB97M-V_Gibbs_energy_at_1_bar_kJ_per_mol": {"298 K": -6, "500 K": -36, "700 K": -64}, "D3(BJ)_dispersion's_part_of_PBE0's_value_kJ_per_mol": 13.8}, "the_broken_bond_in_PBE0-D3(BJ)": {"ligand": "C2H4", "binds": "not bonded to the centre", "distances_Å": {"Al–C": [2.589, 2.59]}, "sum_of_those_bonds'_orders": 0.26, "ligand's_intrinsic_charge_e": 0.14, "ligand's_Bader_charge_e": 0.01, "electronic_energy_to_part_the_unrelaxed_fragments_kJ_per_mol": 61, "their_relaxation_afterwards_kJ_per_mol": {"the rest": -13, "the ligand": -1}}, "ceilings_on_the_rate": {"method": "A rough ceiling, as no path was searched: the equilibrium constant, times the rate at which the two products would rejoin if every collision of hard spheres 5 Å across did so, and at most kT/h. A barrier to rejoining, a change of spin or the need to line up makes the real rate lower, perhaps by powers of ten. It's the forward rate alone, in the high-pressure limit, so a small molecule at a reactor's pressure can be far slower, and a surface far faster. The rates aren't checked against measurements, and an error of 10 kJ/mol changes one 8-fold at 300 °C. The methods share their entropies, whose error can be tenfold too, and isn't in the spread.", "200 °C": "In every method it's at the cap that kT/h sets, 10^13.0 per s, so the energies don't limit it.", "300 °C": "In every method it's at the cap that kT/h sets, 10^13.1 per s, so the energies don't limit it.", "400 °C": "In every method it's at the cap that kT/h sets, 10^13.1 per s, so the energies don't limit it."}, "species": [{"species": "AlMe2Cl(C2H4)", "name": "chloro(ethylene)dimethylaluminium", "formula": "C4H10AlCl", "spin": "singlet", "starts_relaxed": {"by the learned potential": 48, "by DFT, until clearly higher": 2}, "in_PBE0-D3(BJ)": {"bonds_to_the_centre": [{"ligand": "Me", "count": 2, "distances_Å": {"Al–C": 1.954}, "bond_order": 0.8, "relaxed_force_constant_N_per_m": 226, "ligand's_intrinsic_charge_e": -0.39}, {"ligand": "Cl", "count": 1, "distances_Å": {"Al–Cl": 2.144}, "bond_order": 0.86, "relaxed_force_constant_N_per_m": 204, "ligand's_intrinsic_charge_e": -0.43}, {"ligand": "C2H4", "count": 1, "binds": "not bonded to the centre", "distances_Å": {"Al–C": [2.589, 2.59]}, "sum_of_those_bonds'_orders": 0.26, "ligand's_intrinsic_charge_e": 0.14}], "angles_degrees": {"C–Al–C": [122], "C–Al–Cl": [116]}, "centre's_charge_e": {"intrinsic": 1.06, "Bader": 2.33}, "dipole_moment_D": 3.52, "highest_filled_level_eV": -7.52, "orbital_gap_eV": 6.19, "zero_point_energy_kJ_per_mol": 331.9, "entropy_at_298_K_J_per_mol_K": 420, "strongest_harmonic_infrared_bands_[cm⁻¹,km/mol]": [[695, 128], [707, 68], [740, 116], [1031, 111], [1218, 50]], "atoms_Å": "Al 0.000 0.000 0.000; C 0.820 0.447 -1.716; H 1.840 0.804 -1.540; H 0.895 -0.409 -2.390; H 0.287 1.248 -2.236; C -0.540 1.369 1.286; H -1.096 2.185 0.817; H 0.359 1.809 1.732; H -1.140 0.971 2.107; Cl 0.579 -1.885 0.841; C -2.508 -0.618 -0.184; C -1.979 -0.975 -1.356; H -3.036 0.320 -0.062; H -2.451 -1.269 0.681; H -1.474 -1.927 -1.478; H -2.056 -0.342 -2.231"}}, {"species": "AlMe2Cl", "name": "chlorodimethylaluminium (DMAC)", "formula": "C2H6AlCl", "spin": "singlet", "starts_relaxed": {"by the learned potential": 16, "by DFT, until clearly higher": 1}, "in_PBE0-D3(BJ)": {"bonds_to_the_centre": [{"ligand": "Me", "count": 2, "distances_Å": {"Al–C": 1.941}, "bond_order": 0.83, "relaxed_force_constant_N_per_m": 238, "ligand's_intrinsic_charge_e": -0.37}, {"ligand": "Cl", "count": 1, "distances_Å": {"Al–Cl": 2.114}, "bond_order": 0.94, "relaxed_force_constant_N_per_m": 235, "ligand's_intrinsic_charge_e": -0.39}], "angles_degrees": {"C–Al–C": [128], "C–Al–Cl": [116]}, "centre's_charge_e": {"intrinsic": 1.14, "Bader": 2.31}, "dipole_moment_D": 2.12, "highest_filled_level_eV": -7.92, "orbital_gap_eV": 7.22, "zero_point_energy_kJ_per_mol": 189.9, "entropy_at_298_K_J_per_mol_K": 350, "strongest_harmonic_infrared_bands_[cm⁻¹,km/mol]": [[454, 36], [693, 64], [722, 99], [748, 165], [1220, 48]], "atoms_Å": "Al 0.000 0.000 0.000; C -1.931 0.052 -0.186; H -2.400 -0.671 0.487; H -2.225 -0.234 -1.200; H -2.353 1.036 0.026; C 1.180 1.457 0.505; H 0.649 2.398 0.658; H 1.944 1.617 -0.261; H 1.714 1.215 1.428; Cl 0.928 -1.859 -0.391"}}, {"species": "C2H4", "name": "ethylene", "formula": "C2H4", "smiles": "C=C", "spin": "singlet"}], "notes_on_the_results": {"remarks": ["In the lowest form found, C2H4 is only loosely held, over 1.3 times the sum of the covalent radii from the centre."]}, "run_times": ["search over shapes, conformers and spins, with the learned potential OrbMol-v2, 3 runs (6 to 16 atoms): 14 to 336 s each on 4 vCPUs (AMD EPYC).", "PBE0-D3(BJ) relaxations and vibrations, in the DFT code (16 atoms): 69 s on 8 vCPUs (AMD EPYC).", "single points in four functionals, with PBE0's charges and bond orders, in the DFT code (16 atoms): 42 s on 8 vCPUs (AMD EPYC).", "PBE0-D3(BJ) relaxations and vibrations, in the DFT code, 2 runs (6 to 10 atoms): 10 to 24 s each on 4 vCPUs (AMD EPYC).", "single points in four functionals, with PBE0's charges and bond orders, in the DFT code, 2 runs (6 to 10 atoms): 17 to 35 s each on 4 vCPUs (AMD EPYC).", "CCSD(T) in a triple-zeta basis, and MP2 in a quadruple-zeta one, in the DFT code (16 atoms): 78 s on 16 vCPUs (AMD EPYC).", "CCSD(T) in a triple-zeta basis, and MP2 in a quadruple-zeta one, in the DFT code (10 atoms): 15 s on 8 vCPUs (AMD EPYC).", "CCSD(T) in a triple-zeta basis, and MP2 in a quadruple-zeta one, in the DFT code (6 atoms): 5 s on 4 vCPUs (AMD EPYC).", "PBE0-D3(BJ) single points of the two unrelaxed fragments, in the DFT code (10 atoms): 4 s on 4 vCPUs (AMD EPYC)."]}